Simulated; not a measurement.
{"series": "On surfaces of AlF₃, Hhfac hands one hfac to a metal atom, and leaves with one of the surface's halogen atoms", "what_changes": "the face or the site", "about": "These values are gathered from the members' own records, and the series may have further members that aren't given here. A pair of members is compared in the methods that have both. The methods disagree on it if two put it in opposite orders, each by more than any stated margin, and it's otherwise too close to tell if one is within that margin. Signs are counted likewise. A percentage is null where the mean size is within the margin. Agreement between methods doesn't show that they're right.", "quantities": [{"quantity": "the barrier from the lowest earlier minimum on the surface to the saddle, in eV", "methods_and_checks": ["A model of a step in thermal atomic layer etching. Materials and reagents are varied systematically, so this pair needn't be a known or workable etch. A star marks what is bound to the surface. Each gas is the one written molecule, though some would condense or form dimers, as those of Al and Ga do strongly. Plane-wave PAW DFT on slabs in the DFT code, with no zero-point terms. A learned potential proposed the structures, r²SCAN+rVV10 converged them, and any other method is a single point on those. This sort missed our check against the temperatures at which chlorosilanes begin to exchange Cl for F on fluoride powders, which tests only an order. Over 14 cases, the path's highest point over the free reagent in r²SCAN+rVV10 put 16 of 22 like pairs (73%) in the measured order, where the mark was 75% and chance gives 50%. No other reagent or sort of surface was tested. Si(CH₃)₄, which doesn't react, lay above SiCl₄ on 5 of the 5 fluorides that have both values, where the mark was 5 of 6. No single step's measured barrier was found. RPBE has no dispersion term, so can put a state that dispersion binds, as it does a large adsorbed molecule, far too high. The methods' agreement is therefore also counted without it. A search with twice the effort and another seed led DFT to a highest saddle or a product over 0.1 eV lower in 8 of 28 repeated cases (by up to 1.19 eV), and to another sort of outcome in 3. On bare oxides alone, it found a lower one in 4 of 7. "], "members": [{"member": "amorphous AlF₃", "note": "F* + Hhfac → hfac* + HF. hfac is hexafluoroacetylacetonate. H goes to a terminal F of the same Al atom. In r²SCAN+rVV10 this path's own products lie 0.5 eV above the saddle. No path was converged up to one of its minima, so a higher saddle may lie there. Its own record lists a doubt. It counts from the gas bound at another site.", "r²SCAN+rVV10": 1.68, "HSE06-D3(BJ)": 1.7, "rev-vdW-DF2": 1.65, "RPBE": 1.64, "ωB97M-V": 1.6}, {"member": "α-AlF₃(01-12) at its fivefold site", "note": "F* + Hhfac → hfac* + HF. hfac is hexafluoroacetylacetonate. H goes to a terminal F that isn't bonded to that Al atom. No path was found."}, {"member": "α-AlF₃(01-12) at its sixfold site", "note": "F* + Hhfac → hfac* + HF. hfac is hexafluoroacetylacetonate. H goes to a terminal F of the same Al atom. Its own record lists a doubt.", "r²SCAN+rVV10": 1.37, "HSE06-D3(BJ)": 1.58, "rev-vdW-DF2": 1.47, "RPBE": 1.97, "ωB97M-V": 1.41}, {"member": "α-AlF₃(01-12) with one added AlF₃ unit", "note": "F* + Hhfac → hfac* + HF. hfac is hexafluoroacetylacetonate. H goes to a terminal F of the same Al atom. In r²SCAN+rVV10 this path's own products lie 0.3 eV above the saddle. No path was converged up to one of its minima, so a higher saddle may lie there. Its path ends far above the lowest product."}, {"member": "α-AlF₃(11-20)", "note": "F* + Hhfac → hfac* + HF. hfac is hexafluoroacetylacetonate. H goes to a terminal F of the same Al atom. Its own record lists a doubt.", "r²SCAN+rVV10": 1.34, "HSE06-D3(BJ)": 1.4, "rev-vdW-DF2": 1.35, "RPBE": 1.25, "ωB97M-V": 1.34}], "agreement": {"margin": 0.03, "all methods but RPBE": {"on_each_member's_sign": {"agree": 3, "disagree": 0}, "on_each_pair's_order": {"agree": 2, "disagree": 0, "too_close_to_tell": 1}}, "all methods": {"on_each_member's_sign": {"agree": 3, "disagree": 0}, "on_each_pair's_order": {"agree": 1, "disagree": 1, "too_close_to_tell": 1}}, "HSE06-D3(BJ) against r²SCAN+rVV10": {"on_each_member's_sign": {"agree": 3, "disagree": 0}, "on_each_pair's_order": {"agree": 2, "disagree": 0, "too_close_to_tell": 1}, "mean_difference": 0.0967, "mean_absolute_difference_as_percent_of_the_mean_size": 6.6, "mean_absolute_difference_in_changes_between_members_as_percent_of_their_mean_size": 55.9}, "rev-vdW-DF2 against r²SCAN+rVV10": {"on_each_member's_sign": {"agree": 3, "disagree": 0}, "on_each_pair's_order": {"agree": 2, "disagree": 0, "too_close_to_tell": 1}, "mean_difference": 0.0267, "mean_absolute_difference_as_percent_of_the_mean_size": 3.2, "mean_absolute_difference_in_changes_between_members_as_percent_of_their_mean_size": 38.2}, "ωB97M-V against r²SCAN+rVV10": {"on_each_member's_sign": {"agree": 3, "disagree": 0}, "on_each_pair's_order": {"agree": 2, "disagree": 0, "too_close_to_tell": 1}, "mean_difference": -0.0133, "mean_absolute_difference_as_percent_of_the_mean_size": 2.7, "mean_absolute_difference_in_changes_between_members_as_percent_of_their_mean_size": 35.3}, "RPBE against r²SCAN+rVV10": {"on_each_member's_sign": {"agree": 3, "disagree": 0}, "on_each_pair's_order": {"agree": 1, "disagree": 1, "too_close_to_tell": 1}, "mean_difference": 0.157, "mean_absolute_difference_as_percent_of_the_mean_size": 16.6, "mean_absolute_difference_in_changes_between_members_as_percent_of_their_mean_size": 202.9}}}, {"quantity": "the saddle's energy from the gas, in eV", "methods_and_checks": ["A model of a step in thermal atomic layer etching. Materials and reagents are varied systematically, so this pair needn't be a known or workable etch. A star marks what is bound to the surface. Each gas is the one written molecule, though some would condense or form dimers, as those of Al and Ga do strongly. Plane-wave PAW DFT on slabs in the DFT code, with no zero-point terms. A learned potential proposed the structures, r²SCAN+rVV10 converged them, and any other method is a single point on those. This sort missed our check against the temperatures at which chlorosilanes begin to exchange Cl for F on fluoride powders, which tests only an order. Over 14 cases, the path's highest point over the free reagent in r²SCAN+rVV10 put 16 of 22 like pairs (73%) in the measured order, where the mark was 75% and chance gives 50%. No other reagent or sort of surface was tested. Si(CH₃)₄, which doesn't react, lay above SiCl₄ on 5 of the 5 fluorides that have both values, where the mark was 5 of 6. No single step's measured barrier was found. RPBE has no dispersion term, so can put a state that dispersion binds, as it does a large adsorbed molecule, far too high. The methods' agreement is therefore also counted without it. A search with twice the effort and another seed led DFT to a highest saddle or a product over 0.1 eV lower in 8 of 28 repeated cases (by up to 1.19 eV), and to another sort of outcome in 3. On bare oxides alone, it found a lower one in 4 of 7. "], "members": [{"member": "amorphous AlF₃", "note": "F* + Hhfac → hfac* + HF. hfac is hexafluoroacetylacetonate. H goes to a terminal F of the same Al atom. In r²SCAN+rVV10 this path's own products lie 0.5 eV above the saddle. No path was converged up to one of its minima, so a higher saddle may lie there. Its own record lists a doubt.", "r²SCAN+rVV10": -0.13, "HSE06-D3(BJ)": 0.16, "rev-vdW-DF2": 0.19, "RPBE": 1.27, "ωB97M-V": -0.09}, {"member": "α-AlF₃(01-12) at its fivefold site", "note": "F* + Hhfac → hfac* + HF. hfac is hexafluoroacetylacetonate. H goes to a terminal F that isn't bonded to that Al atom. No path was found."}, {"member": "α-AlF₃(01-12) at its sixfold site", "note": "F* + Hhfac → hfac* + HF. hfac is hexafluoroacetylacetonate. H goes to a terminal F of the same Al atom. Its own record lists a doubt.", "r²SCAN+rVV10": -0.52, "HSE06-D3(BJ)": 0.0, "rev-vdW-DF2": -0.04, "RPBE": 1.65, "ωB97M-V": -0.37}, {"member": "α-AlF₃(01-12) with one added AlF₃ unit", "note": "F* + Hhfac → hfac* + HF. hfac is hexafluoroacetylacetonate. H goes to a terminal F of the same Al atom. In r²SCAN+rVV10 this path's own products lie 0.3 eV above the saddle. No path was converged up to one of its minima, so a higher saddle may lie there. Its path ends far above the lowest product."}, {"member": "α-AlF₃(11-20)", "note": "F* + Hhfac → hfac* + HF. hfac is hexafluoroacetylacetonate. H goes to a terminal F of the same Al atom. Its own record lists a doubt.", "r²SCAN+rVV10": -0.55, "HSE06-D3(BJ)": -0.18, "rev-vdW-DF2": -0.16, "RPBE": 0.97, "ωB97M-V": -0.53}], "agreement": {"margin": 0.03, "all methods but RPBE": {"on_each_member's_sign": {"agree": 1, "disagree": 1, "too_close_to_tell": 1}, "on_each_pair's_order": {"agree": 2, "disagree": 0, "too_close_to_tell": 1}}, "all methods": {"on_each_member's_sign": {"agree": 0, "disagree": 3}, "on_each_pair's_order": {"agree": 1, "disagree": 1, "too_close_to_tell": 1}}, "HSE06-D3(BJ) against r²SCAN+rVV10": {"on_each_member's_sign": {"agree": 1, "disagree": 1, "too_close_to_tell": 1}, "on_each_pair's_order": {"agree": 2, "disagree": 0, "too_close_to_tell": 1}, "mean_difference": 0.393, "mean_absolute_difference_as_percent_of_the_mean_size": 98.3, "mean_absolute_difference_in_changes_between_members_as_percent_of_their_mean_size": 54.8}, "rev-vdW-DF2 against r²SCAN+rVV10": {"on_each_member's_sign": {"agree": 2, "disagree": 1}, "on_each_pair's_order": {"agree": 2, "disagree": 0, "too_close_to_tell": 1}, "mean_difference": 0.397, "mean_absolute_difference_as_percent_of_the_mean_size": 99.2, "mean_absolute_difference_in_changes_between_members_as_percent_of_their_mean_size": 38.1}, "ωB97M-V against r²SCAN+rVV10": {"on_each_member's_sign": {"agree": 3, "disagree": 0}, "on_each_pair's_order": {"agree": 2, "disagree": 0, "too_close_to_tell": 1}, "mean_difference": 0.07, "mean_absolute_difference_as_percent_of_the_mean_size": 17.5, "mean_absolute_difference_in_changes_between_members_as_percent_of_their_mean_size": 31.0}, "RPBE against r²SCAN+rVV10": {"on_each_member's_sign": {"agree": 0, "disagree": 3}, "on_each_pair's_order": {"agree": 1, "disagree": 1, "too_close_to_tell": 1}, "mean_difference": 1.7, "mean_absolute_difference_as_percent_of_the_mean_size": 424.2, "mean_absolute_difference_in_changes_between_members_as_percent_of_their_mean_size": 183.3}}}, {"quantity": "the adsorption energy, in eV", "methods_and_checks": ["A model of a step in thermal atomic layer etching. Materials and reagents are varied systematically, so this pair needn't be a known or workable etch. A star marks what is bound to the surface. Each gas is the one written molecule, though some would condense or form dimers, as those of Al and Ga do strongly. Plane-wave PAW DFT on slabs in the DFT code, with no zero-point terms. A learned potential proposed the structures, r²SCAN+rVV10 converged them, and any other method is a single point on those. This sort missed our check against the temperatures at which chlorosilanes begin to exchange Cl for F on fluoride powders, which tests only an order. Over 14 cases, the path's highest point over the free reagent in r²SCAN+rVV10 put 16 of 22 like pairs (73%) in the measured order, where the mark was 75% and chance gives 50%. No other reagent or sort of surface was tested. Si(CH₃)₄, which doesn't react, lay above SiCl₄ on 5 of the 5 fluorides that have both values, where the mark was 5 of 6. No single step's measured barrier was found. RPBE has no dispersion term, so can put a state that dispersion binds, as it does a large adsorbed molecule, far too high. The methods' agreement is therefore also counted without it. A search with twice the effort and another seed led DFT to a highest saddle or a product over 0.1 eV lower in 8 of 28 repeated cases (by up to 1.19 eV), and to another sort of outcome in 3. On bare oxides alone, it found a lower one in 4 of 7. "], "members": [{"member": "amorphous AlF₃", "note": "F* + Hhfac → hfac* + HF. hfac is hexafluoroacetylacetonate. Its own record lists a doubt.", "r²SCAN+rVV10": -1.8, "HSE06-D3(BJ)": -1.55, "rev-vdW-DF2": -1.46, "RPBE": -0.37, "ωB97M-V": -1.69}, {"member": "α-AlF₃(01-12) at its fivefold site", "note": "F* + Hhfac → hfac* + HF. hfac is hexafluoroacetylacetonate.", "r²SCAN+rVV10": -1.89, "HSE06-D3(BJ)": -1.58, "rev-vdW-DF2": -1.52, "RPBE": -0.34, "ωB97M-V": -1.78}, {"member": "α-AlF₃(01-12) at its sixfold site", "note": "F* + Hhfac → hfac* + HF. hfac is hexafluoroacetylacetonate. Its own record lists a doubt.", "r²SCAN+rVV10": -1.89, "HSE06-D3(BJ)": -1.58, "rev-vdW-DF2": -1.52, "RPBE": -0.32, "ωB97M-V": -1.78}, {"member": "α-AlF₃(01-12) with one added AlF₃ unit", "note": "F* + Hhfac → hfac* + HF. hfac is hexafluoroacetylacetonate. Its own record lists a doubt.", "r²SCAN+rVV10": -1.88, "HSE06-D3(BJ)": -1.59, "rev-vdW-DF2": -1.5, "RPBE": -0.26, "ωB97M-V": -1.78}, {"member": "α-AlF₃(11-20)", "note": "F* + Hhfac → hfac* + HF. hfac is hexafluoroacetylacetonate. Its own record lists a doubt.", "r²SCAN+rVV10": -1.89, "HSE06-D3(BJ)": -1.59, "rev-vdW-DF2": -1.51, "RPBE": -0.28, "ωB97M-V": -1.86}], "agreement": {"margin": 0.03, "all methods but RPBE": {"on_each_member's_sign": {"agree": 5, "disagree": 0}, "on_each_pair's_order": {"agree": 2, "disagree": 0, "too_close_to_tell": 8}}, "all methods": {"on_each_member's_sign": {"agree": 5, "disagree": 0}, "on_each_pair's_order": {"agree": 0, "disagree": 5, "too_close_to_tell": 5}}, "HSE06-D3(BJ) against r²SCAN+rVV10": {"on_each_member's_sign": {"agree": 5, "disagree": 0}, "on_each_pair's_order": {"agree": 2, "disagree": 0, "too_close_to_tell": 8}, "mean_difference": 0.292, "mean_absolute_difference_as_percent_of_the_mean_size": 15.6, "mean_absolute_difference_in_changes_between_members_as_percent_of_their_mean_size": 73.7}, "rev-vdW-DF2 against r²SCAN+rVV10": {"on_each_member's_sign": {"agree": 5, "disagree": 0}, "on_each_pair's_order": {"agree": 4, "disagree": 0, "too_close_to_tell": 6}, "mean_difference": 0.368, "mean_absolute_difference_as_percent_of_the_mean_size": 19.7, "mean_absolute_difference_in_changes_between_members_as_percent_of_their_mean_size": 47.4}, "ωB97M-V against r²SCAN+rVV10": {"on_each_member's_sign": {"agree": 5, "disagree": 0}, "on_each_pair's_order": {"agree": 4, "disagree": 0, "too_close_to_tell": 6}, "mean_difference": 0.092, "mean_absolute_difference_as_percent_of_the_mean_size": 4.9, "mean_absolute_difference_in_changes_between_members_as_percent_of_their_mean_size": 89.5}, "RPBE against r²SCAN+rVV10": {"on_each_member's_sign": {"agree": 5, "disagree": 0}, "on_each_pair's_order": {"agree": 0, "disagree": 3, "too_close_to_tell": 7}, "mean_difference": 1.56, "mean_absolute_difference_as_percent_of_the_mean_size": 83.2, "mean_absolute_difference_in_changes_between_members_as_percent_of_their_mean_size": 231.6}}}, {"quantity": "the reaction energy, in eV", "methods_and_checks": ["A model of a step in thermal atomic layer etching. Materials and reagents are varied systematically, so this pair needn't be a known or workable etch. A star marks what is bound to the surface. Each gas is the one written molecule, though some would condense or form dimers, as those of Al and Ga do strongly. Plane-wave PAW DFT on slabs in the DFT code, with no zero-point terms. A learned potential proposed the structures, r²SCAN+rVV10 converged them, and any other method is a single point on those. This sort missed our check against the temperatures at which chlorosilanes begin to exchange Cl for F on fluoride powders, which tests only an order. Over 14 cases, the path's highest point over the free reagent in r²SCAN+rVV10 put 16 of 22 like pairs (73%) in the measured order, where the mark was 75% and chance gives 50%. No other reagent or sort of surface was tested. Si(CH₃)₄, which doesn't react, lay above SiCl₄ on 5 of the 5 fluorides that have both values, where the mark was 5 of 6. No single step's measured barrier was found. RPBE has no dispersion term, so can put a state that dispersion binds, as it does a large adsorbed molecule, far too high. The methods' agreement is therefore also counted without it. A search with twice the effort and another seed led DFT to a highest saddle or a product over 0.1 eV lower in 8 of 28 repeated cases (by up to 1.19 eV), and to another sort of outcome in 3. On bare oxides alone, it found a lower one in 4 of 7. "], "members": [{"member": "amorphous AlF₃", "note": "F* + Hhfac → hfac* + HF. hfac is hexafluoroacetylacetonate. The surface after is in the lowest form that was found with the ligand on that atom, and not the path's own. Its own record lists a doubt.", "r²SCAN+rVV10": -0.4, "rev-vdW-DF2": -0.27, "RPBE": 0.28, "HSE06-D3(BJ)": -0.31, "ωB97M-V": -0.45}, {"member": "α-AlF₃(01-12) at its fivefold site", "note": "F* + Hhfac → hfac* + HF. hfac is hexafluoroacetylacetonate.", "r²SCAN+rVV10": -1.24, "HSE06-D3(BJ)": -0.94, "rev-vdW-DF2": -0.86, "RPBE": 0.38, "ωB97M-V": -1.2}, {"member": "α-AlF₃(01-12) at its sixfold site", "note": "F* + Hhfac → hfac* + HF. hfac is hexafluoroacetylacetonate. The surface after is in the lowest form that was found with the ligand on that atom, and not the path's own. r²SCAN+rVV10 chose that product, and in RPBE the path's own is lower. Its own record lists a doubt.", "r²SCAN+rVV10": -1.24, "rev-vdW-DF2": -0.86, "RPBE": 0.38, "HSE06-D3(BJ)": -0.94, "ωB97M-V": -1.2}, {"member": "α-AlF₃(01-12) with one added AlF₃ unit", "note": "F* + Hhfac → hfac* + HF. hfac is hexafluoroacetylacetonate. The surface after is in the lowest form that was found with the ligand on that atom, and not the path's own. In that form the metal atom has moved by 1.6 Å, and the value includes that. Its own record lists a doubt.", "r²SCAN+rVV10": -0.66, "rev-vdW-DF2": -0.42, "RPBE": 0.69, "HSE06-D3(BJ)": -0.37, "ωB97M-V": -0.64}, {"member": "α-AlF₃(11-20)", "note": "F* + Hhfac → hfac* + HF. hfac is hexafluoroacetylacetonate. Its own record lists a doubt.", "r²SCAN+rVV10": -1.33, "HSE06-D3(BJ)": -1.12, "rev-vdW-DF2": -1.0, "RPBE": -0.05, "ωB97M-V": -1.32}], "agreement": {"margin": 0.03, "all methods but RPBE": {"on_each_member's_sign": {"agree": 5, "disagree": 0}, "on_each_pair's_order": {"agree": 9, "disagree": 0, "too_close_to_tell": 1}}, "all methods": {"on_each_member's_sign": {"agree": 1, "disagree": 4}, "on_each_pair's_order": {"agree": 6, "disagree": 3, "too_close_to_tell": 1}}, "rev-vdW-DF2 against r²SCAN+rVV10": {"on_each_member's_sign": {"agree": 5, "disagree": 0}, "on_each_pair's_order": {"agree": 9, "disagree": 0, "too_close_to_tell": 1}, "mean_difference": 0.292, "mean_absolute_difference_as_percent_of_the_mean_size": 30.0, "mean_absolute_difference_in_changes_between_members_as_percent_of_their_mean_size": 26.2}, "HSE06-D3(BJ) against r²SCAN+rVV10": {"on_each_member's_sign": {"agree": 5, "disagree": 0}, "on_each_pair's_order": {"agree": 9, "disagree": 0, "too_close_to_tell": 1}, "mean_difference": 0.238, "mean_absolute_difference_as_percent_of_the_mean_size": 24.4, "mean_absolute_difference_in_changes_between_members_as_percent_of_their_mean_size": 20.9}, "ωB97M-V against r²SCAN+rVV10": {"on_each_member's_sign": {"agree": 5, "disagree": 0}, "on_each_pair's_order": {"agree": 9, "disagree": 0, "too_close_to_tell": 1}, "mean_difference": 0.012, "mean_absolute_difference_as_percent_of_the_mean_size": 3.3, "mean_absolute_difference_in_changes_between_members_as_percent_of_their_mean_size": 8.6}, "RPBE against r²SCAN+rVV10": {"on_each_member's_sign": {"agree": 1, "disagree": 4}, "on_each_pair's_order": {"agree": 6, "disagree": 3, "too_close_to_tell": 1}, "mean_difference": 1.31, "mean_absolute_difference_as_percent_of_the_mean_size": 134.5, "mean_absolute_difference_in_changes_between_members_as_percent_of_their_mean_size": 91.0}}}]}